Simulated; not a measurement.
{"material": "amorphous SiO₂/largely crystalline HfO₂ with an oxide layer of Sn", "family": "dipole layers between amorphous silica and largely crystalline hafnia", "design": {"dopant": "Sn", "codopant": null, "share": 50}, "added_cations_1e14_per_cm2": {"Sn": 7.26}, "method": "Learned potentials made this structure. NEP89 quenched the two films, and PET-MAD relaxed them, and then, with every mass set to 25 u, melted the middle of the stack at 5000 K, held it at 3200 K for 4.5 ps, cooled it to 1400 K in 9 ps and then to 100 K, and relaxed it. r²SCAN at 500 eV (PAW, Γ point, dipole correction) then relaxed it for up to 12 steps, towards 0.12 eV/Å. Atoms tagged 0 stayed where the potentials put them, and those tagged 2 moved as one body. The undoped stacks' and crystalline oxides' values were calculated beforehand in the DFT code, with the same PAW files. A threshold shift is the vacuum step of a blank, which is the same stack with a layer of HfO₂, less this stack's.", "check_against_measurements": "This method missed its check: for six elements, differences between mean shifts were 0.32 V off, where 0.25 was allowed and predicting no change gives 0.44. That supports a large change's direction, and not its size. The other quantities are unchecked. No measured shift was compared for Sn.", "limits": "There is no silicon channel, gate metal or fixed charge, and the layer was put at the interface by hand. The potentials have no explicit long-range electrostatics. PET-MAD's energies favour large dipoles more than r²SCAN's do, so it probably exaggerates differences between layers. The slab's free faces can set its gap. The melt's height is fixed by an assumed volume for each oxide, which the added thickness mostly repeats.", "note": "This is one small glass. Its step scatters from glass to glass by 0.6 to 1.2 V, depending on the layer, so only the mean of many is a prediction. A state's shares are as the DFT code divides it among the atoms, and another division would give other shares.", "zero_of_the_shifts": "The blank only adds HfO₂ to HfO₂, which should shift nothing, yet its vacuum step lies 0.26 ± 0.05 V from that of the stack with no layer, for an unknown cause. So the zero of these shifts is unsure by about that much, and those from the blank were mostly more negative than the measured ones. This layer's mean shift is negative from the blank and positive from the stack with no layer, so the calculation doesn't show which way it moves a threshold.", "threshold_shift_of_all_cells_V": {"mean": -0.005, "standard_error": 0.066, "cells": 121, "mean_from_the_stack_with_no_layer": 0.246}, "r2SCAN": {"vacuum_step_hafnia_less_silica_eV": -0.162, "slab_gap_eV": 2.113, "highest_filled_state_shares": {"Si": 0.0, "O": 0.96, "Hf": 0.04, "Sn": 0.0}, "lowest_empty_state_shares": {"Si": 0.04, "O": 0.61, "Hf": 0.03, "Sn": 0.32}, "threshold_shift_V": -1.079, "largest_force_left_eV_per_angstrom": 0.099, "dopants": {"Sn": {"effective_coordination_number": 4.61, "oxygen_bond_angstrom": 2.01, "share_of_its_oxygens_on_Si": 0.41, "share_of_its_oxygens_on_Hf": 0.48}}, "Si_O_Si_bridges": 42, "oxygens_on_one_Si": 12, "O_O_bonds": 0}, "structure_from_the_learned_potentials": {"cell_angstrom": [10.5, 10.5, 29.0], "elements": "Si Si O O O O Si Si O Si Si Si O O Si O O O O O Si Si Si O Si Si O O Si Si O Si O O O O O Si Si O O O O O O O O O O O Si O Si O O O Si O O O Si O O O O O O O O Si Si O O O O O Hf Hf Hf O O O Hf O O O O O Hf O Hf O Hf O O O O Hf O O Hf O Hf Hf Hf O O Hf Hf O Hf O O O O O Hf O O O O O Hf Hf Hf O Hf O Hf O O O O O O Hf O O O O O Hf O Hf O Sn O Sn Sn Sn O Sn O O O O Sn O O O O O O O O O Sn Sn", "tags": "111011101000100000101010100111110001000011100110010010100101111001100101112111111212122221212121122212221112112222121112212121122211112222221121111111111111111111111111", "positions_angstrom": [[8.134, 9.625, 14.249], [8.13, 1.05, 9.115], [1.932, 6.134, 9.86], [2.651, 1.291, 7.143], [10.28, 7.778, 17.332], [5.571, 10.226, 11.499], [2.459, 6.921, 11.213], [8.625, 1.405, 6.034], [7.351, 4.246, 11.399], [2.862, 2.906, 7.074], [1.826, 6.92, 8.427], [10.411, 3.842, 5.984], [2.548, 3.722, 11.203], [6.499, 3.457, 7.307], [7.624, 4.631, 7.351], [4.256, 3.054, 6.152], [7.015, 5.874, 6.528], [8.949, 10.359, 5.611], [10.29, 0.195, 17.454], [7.37, 8.236, 5.486], [8.856, 2.046, 14.606], [3.783, 0.12, 7.181], [2.815, 2.769, 9.926], [3.461, 9.398, 6.15], [6.617, 8.937, 11.674], [7.291, 8.768, 8.692], [8.755, 1.414, 7.677], [6.38, 4.506, 13.696], [10.495, 2.112, 10.455], [8.069, 3.784, 10.025], [8.202, 2.554, 13.206], [4.755, 1.144, 11.74], [2.096, 7.242, 5.281], [6.136, 8.044, 7.802], [7.091, 1.838, 5.548], [3.556, 0.886, 12.879], [9.135, 4.276, 6.897], [0.604, 6.722, 5.768], [6.324, 7.329, 6.338], [3.176, 3.6, 8.532], [9.208, 8.516, 14.948], [9.095, 0.43, 14.5], [7.346, 2.35, 9.695], [7.843, 4.937, 8.915], [9.776, 2.42, 5.402], [7.232, 8.324, 10.264], [1.532, 8.496, 8.87], [1.421, 3.504, 6.567], [3.222, 7.095, 7.604], [0.648, 4.933, 12.614], [3.409, 7.758, 6.125], [8.639, 8.682, 7.733], [6.891, 3.344, 12.685], [4.869, 7.239, 5.617], [3.425, 8.12, 10.618], [10.0, 7.893, 5.503], [8.78, 8.806, 6.084], [2.071, 10.261, 10.826], [7.026, 10.352, 8.94], [9.658, 3.482, 10.132], [1.479, 3.578, 12.432], [5.73, 2.268, 12.369], [1.366, 2.069, 9.575], [5.224, 0.85, 6.956], [3.758, 9.966, 8.642], [0.518, 2.291, 12.007], [4.04, 1.76, 10.392], [0.204, 5.249, 5.147], [0.657, 6.54, 7.385], [2.702, 9.285, 9.678], [5.748, 2.313, 6.435], [7.862, 9.396, 12.655], [9.739, 3.779, 17.679], [9.142, 6.278, 19.538], [7.774, 2.411, 23.847], [1.415, 0.026, 14.347], [5.572, 4.215, 19.626], [2.649, 5.565, 18.716], [2.899, 9.544, 18.616], [3.239, 6.104, 12.372], [4.402, 6.09, 15.35], [2.524, 5.916, 23.841], [7.592, 7.667, 19.71], [10.215, 2.414, 23.79], [2.339, 7.56, 18.889], [7.776, 5.91, 23.842], [2.517, 9.415, 23.845], [10.169, 7.667, 21.833], [8.92, 7.663, 23.42], [7.321, 5.301, 16.872], [6.333, 9.411, 22.32], [3.468, 3.688, 19.212], [8.921, 0.66, 23.422], [1.0, 5.641, 20.025], [7.446, 4.158, 22.03], [4.763, 8.503, 17.13], [1.165, 9.471, 20.049], [3.667, 0.662, 23.42], [4.919, 0.661, 21.835], [7.448, 0.659, 22.034], [0.364, 9.463, 16.127], [4.92, 7.66, 21.833], [3.667, 7.664, 23.417], [3.67, 4.163, 23.422], [10.415, 0.666, 19.455], [4.188, 1.203, 15.952], [4.657, 5.771, 18.329], [1.084, 5.916, 22.314], [5.526, 10.226, 16.472], [6.41, 5.996, 20.242], [6.334, 5.91, 22.319], [7.447, 7.662, 22.032], [4.919, 4.162, 21.837], [10.171, 0.662, 21.834], [7.754, 3.939, 19.296], [10.216, 5.915, 23.787], [5.602, 6.692, 16.811], [7.772, 2.381, 15.743], [5.976, 2.344, 20.284], [2.197, 7.667, 22.026], [2.198, 0.666, 22.028], [6.972, 0.367, 17.538], [6.332, 2.408, 22.32], [6.701, 0.653, 19.459], [1.081, 9.416, 22.315], [6.449, 9.307, 20.185], [3.547, 2.106, 17.933], [10.211, 9.416, 23.789], [1.084, 2.415, 22.317], [2.522, 2.415, 23.846], [0.422, 2.564, 20.069], [1.733, 5.241, 17.08], [9.165, 8.947, 19.648], [9.854, 5.543, 15.294], [4.958, 9.411, 23.788], [8.92, 4.16, 23.417], [4.964, 2.411, 23.794], [4.966, 5.915, 23.793], [7.769, 9.412, 23.853], [2.198, 4.164, 22.03], [8.788, 6.613, 12.645], [9.726, 4.228, 19.756], [10.17, 4.161, 21.832], [0.202, 7.656, 19.434], [2.111, 2.606, 16.452], [2.28, 9.673, 12.694], [4.557, 0.346, 18.467], [6.994, 6.33, 13.35], [0.003, 6.537, 13.527], [8.676, 6.846, 16.415], [5.629, 3.091, 17.821], [7.617, 3.402, 17.372], [2.186, 9.444, 16.84], [2.129, 0.945, 18.746], [1.274, 7.772, 12.08], [8.549, 1.296, 19.462], [3.224, 6.986, 14.163], [7.312, 7.689, 17.721], [7.021, 7.085, 15.166], [6.704, 9.828, 14.937], [2.267, 3.311, 13.83], [10.311, 2.678, 14.891], [3.69, 8.827, 13.755], [1.345, 7.401, 14.722], [9.454, 0.883, 10.114], [5.913, 7.64, 12.381], [0.547, 3.967, 16.179], [2.663, 1.605, 14.727]]}, "structure_after_r2SCAN": {"cell_angstrom": [10.5, 10.5, 29.0], "elements": "Si Si O O O O Si Si O Si Si Si O O Si O O O O O Si Si Si O Si Si O O Si Si O Si O O O O O Si Si O O O O O O O O O O O Si O Si O O O Si O O O Si O O O O O O O O Si Si O O O O O Hf Hf Hf O O O Hf O O O O O Hf O Hf O Hf O O O O Hf O O Hf O Hf Hf Hf O O Hf Hf O Hf O O O O O Hf O O O O O Hf Hf Hf O Hf O Hf O O O O O O Hf O O O O O Hf O Hf O Sn O Sn Sn Sn O Sn O O O O Sn O O O O O O O O O Sn Sn", "tags": "111011101000100000101010100111110001000011100110010010100101111001100101112111111212122221212121122212221112112222121112212121122211112222221121111111111111111111111111", "positions_angstrom": [[8.19, 9.476, 14.074], [8.134, 1.046, 9.116], [1.923, 6.114, 9.834], [2.651, 1.291, 7.143], [10.303, 7.555, 17.124], [5.517, 10.13, 11.431], [2.436, 6.901, 11.183], [8.625, 1.405, 6.034], [7.264, 4.241, 11.35], [2.862, 2.906, 7.074], [1.826, 6.92, 8.427], [10.411, 3.842, 5.984], [2.589, 3.681, 11.193], [6.499, 3.457, 7.307], [7.624, 4.631, 7.351], [4.256, 3.054, 6.152], [7.015, 5.874, 6.528], [8.949, 10.359, 5.611], [10.34, -0.058, 17.245], [7.37, 8.236, 5.486], [8.873, 1.913, 14.357], [3.783, 0.12, 7.181], [2.814, 2.743, 9.904], [3.461, 9.398, 6.15], [6.562, 8.84, 11.611], [7.291, 8.768, 8.692], [8.755, 1.414, 7.677], [6.411, 4.363, 13.666], [10.491, 2.113, 10.44], [8.054, 3.78, 10.015], [8.235, 2.431, 12.945], [4.737, 1.067, 11.659], [2.096, 7.242, 5.281], [6.136, 8.044, 7.802], [7.091, 1.838, 5.548], [3.532, 0.821, 12.782], [9.135, 4.276, 6.897], [0.604, 6.722, 5.768], [6.324, 7.329, 6.338], [3.176, 3.6, 8.532], [9.307, 8.347, 14.65], [9.101, 0.308, 14.274], [7.34, 2.344, 9.676], [7.843, 4.937, 8.915], [9.776, 2.42, 5.402], [7.198, 8.246, 10.212], [1.515, 8.496, 8.831], [1.421, 3.504, 6.567], [3.222, 7.095, 7.604], [0.705, 4.945, 12.568], [3.409, 7.758, 6.125], [8.639, 8.682, 7.733], [6.877, 3.24, 12.604], [4.869, 7.239, 5.617], [3.384, 8.127, 10.597], [10.0, 7.893, 5.503], [8.78, 8.806, 6.084], [2.015, 10.259, 10.768], [7.026, 10.352, 8.94], [9.638, 3.48, 10.143], [1.495, 3.572, 12.403], [5.715, 2.175, 12.292], [1.349, 2.084, 9.538], [5.224, 0.85, 6.956], [3.758, 9.966, 8.642], [0.543, 2.281, 11.97], [4.029, 1.705, 10.316], [0.204, 5.249, 5.147], [0.657, 6.54, 7.385], [2.674, 9.287, 9.645], [5.748, 2.313, 6.435], [7.857, 9.303, 12.491], [9.747, 3.57, 17.435], [9.162, 6.028, 19.262], [7.769, 2.156, 23.594], [1.387, -0.058, 14.216], [5.575, 3.992, 19.394], [2.659, 5.341, 18.468], [2.955, 9.302, 18.424], [3.235, 6.097, 12.316], [4.464, 5.95, 15.145], [2.519, 5.661, 23.588], [7.632, 7.427, 19.526], [10.211, 2.159, 23.537], [2.35, 7.322, 18.634], [7.771, 5.655, 23.589], [2.513, 9.16, 23.591], [10.165, 7.412, 21.58], [8.916, 7.408, 23.167], [7.328, 5.091, 16.712], [6.329, 9.156, 22.066], [3.463, 3.483, 18.992], [8.917, 0.405, 23.169], [1.011, 5.382, 19.76], [7.442, 3.903, 21.777], [4.818, 8.324, 16.926], [1.203, 9.21, 19.826], [3.663, 0.407, 23.167], [4.915, 0.406, 21.582], [7.444, 0.404, 21.781], [0.448, 9.22, 15.928], [4.916, 7.405, 21.58], [3.663, 7.409, 23.164], [3.665, 3.908, 23.168], [10.462, 0.416, 19.235], [4.197, 1.044, 15.76], [4.657, 5.582, 18.113], [1.08, 5.661, 22.061], [5.546, 10.082, 16.288], [6.435, 5.75, 19.993], [6.329, 5.655, 22.066], [7.443, 7.407, 21.779], [4.915, 3.906, 21.584], [10.166, 0.407, 21.581], [7.752, 3.67, 19.051], [10.212, 5.66, 23.534], [5.639, 6.51, 16.645], [7.739, 2.276, 15.432], [5.979, 2.102, 20.018], [2.193, 7.412, 21.772], [2.194, 0.41, 21.775], [6.99, 0.337, 17.304], [6.328, 2.153, 22.067], [6.767, 0.43, 19.257], [1.077, 9.161, 22.062], [6.473, 9.065, 19.93], [3.556, 1.884, 17.762], [10.207, 9.161, 23.536], [1.08, 2.16, 22.064], [2.518, 2.16, 23.592], [0.454, 2.328, 19.817], [1.806, 5.065, 16.78], [9.202, 8.708, 19.43], [9.866, 5.409, 15.122], [4.954, 9.156, 23.534], [8.916, 3.905, 23.164], [4.96, 2.156, 23.54], [4.962, 5.66, 23.54], [7.764, 9.156, 23.599], [2.194, 3.909, 21.777], [8.776, 6.459, 12.45], [9.721, 3.964, 19.518], [10.166, 3.906, 21.578], [0.234, 7.412, 19.216], [2.062, 2.381, 16.336], [2.264, 9.596, 12.602], [4.599, 0.133, 18.241], [6.994, 6.175, 13.194], [-0.063, 6.538, 13.438], [8.686, 6.606, 16.298], [5.589, 2.932, 17.562], [7.583, 3.158, 17.135], [2.26, 9.226, 16.637], [2.168, 0.685, 18.563], [1.228, 7.754, 12.001], [8.609, 1.066, 19.253], [3.23, 6.942, 14.121], [7.33, 7.513, 17.536], [7.103, 6.921, 15.006], [6.78, 9.616, 14.812], [2.261, 3.266, 13.81], [10.314, 2.547, 14.664], [3.68, 8.782, 13.68], [1.343, 7.344, 14.627], [9.457, 0.878, 10.101], [5.883, 7.532, 12.313], [0.562, 3.804, 15.959], [2.649, 1.497, 14.603]]}, "run_times": ["melt and quench of 2 cells with the learned potential PET-MAD, 64 runs (168 atoms): 2,210 to 6,397 s each on 4 vCPUs (AMD EPYC, Intel Xeon).", "r²SCAN relaxation, 126 runs (168 atoms): 108 to 1,826 s each on 16 vCPUs (AMD EPYC, Intel Xeon).", "HSE06 single point, 4 runs (168 atoms): 455 to 894 s each on 16 vCPUs (AMD EPYC, Intel Xeon)."]}